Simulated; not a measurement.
{"formula": "Ba2AgP", "space_group": "R-3m", "property": "Bader charges", "method": {"name": "r²SCAN+rVV10, with Bader's analysis of the density", "program": "our DFT code", "known_error": "In our tests on over 100 crystals, our DFT code's and VASP's mean charges of an element differed by 0.01 e in the median, and by about 0.3 e at most, in perchlorates, where our DFT code's match a calculation with all the electrons."}, "notes": ["A Bader charge is not an oxidation state: in a salt it's usually smaller, and in an alloy it also counts how the atoms share the space.", "Our own script averages the atoms' charges, and gives any maximum of the density on a bond between two like atoms of a non-metal or metalloid to those atoms."], "caution": "The crystal's structure or ground state is in some doubt; see the notes after the results.", "values": {"mean_charges_e": {"Ba": 1.31, "Ag": -0.78, "P": -1.83}, "mean_basin_volumes_Å3": {"Ba": 30.7, "Ag": 46.5, "P": 43.0}}, "structure": {"cell": {"a": 4.685, "c": 23.815}, "sites": [["Ba", "6c", 0, 0, 0.2371], ["Ag", "3a", 0, 0, 0], ["P", "3b", 0, 0, 0.5]], "relaxed_in": "r²SCAN+rVV10", "starting_structure": "a calculated one from the Alexandria database"}, "ground_state": {"method": "r²SCAN+rVV10", "program": "our DFT code", "energy_above_hull_meV_per_atom": 129, "magnetic_order": "none"}, "notes_on_the_results": {"notes": ["The remaining notes are on the crystal's structure and ground state.", "At its size, the gap in r²SCAN+rVV10 is typically 20 to 40% too narrow, by our tests, and can be under half the real one."]}, "run_times": {"this_property": ["Our DFT code, r²SCAN+rVV10 single point with Bader charges (4 atoms, 256 k-points): 11 s on 4 vCPUs (AMD EPYC)."]}}